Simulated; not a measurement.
{"formula": "Nb3Br8", "space_group": "R-3m", "property": "relaxed structure and ground state", "method": {"name": "LAK", "program": "VASP 6.6.1", "in_general": "The crystal is relaxed with density functional theory in VASP, a plane-wave PAW code, using LAK, a meta-GGA functional, with spin. DFT starts from a learned potential's guess (PET-MAD or PET-OMat) where that lies near the starting structure, and from the starting structure too where the guess goes far. A few collinear magnetic orders are tried wherever a moment survives, and the relaxation keeps the starting symmetry unless such an order lowers it. All this is at 0 K, for perfectly ordered crystals, without zero-point energy, spin–orbit coupling, a Hubbard U or long-range dispersion forces. VASP gives the energies, forces and stresses, and our own optimiser moves the atoms and the cell, with the stress corrected for the finite cutoff."}, "values": {"volume_Å3_per_atom": 27.49, "density_g_per_cm3": 5.04, "formation_energy_eV_per_atom": -1.125, "band_gap_eV": 0.8, "least_direct_gap_eV": 0.84, "magnetic_order": "antiferromagnetic", "net_spin_moment_μB_per_formula_unit": 0.0, "largest_atomic_spin_moment_μB": 0.19}, "structure": {"cell": {"a": 7.225, "c": 40.129}, "sites": [["Nb", "18h", 0.1329, 0.8671, 0.4154], ["Br", "6c", 0, 0, 0.2152], ["Br", "6c", 0, 0, 0.3654], ["Br", "18h", 0.1644, 0.8356, 0.9541], ["Br", "18h", 0.1656, 0.8344, 0.5404]], "relaxed_in": "LAK", "starting_structure": "a measured one from the Crystallography Open Database", "before_relaxation": {"space_group": "R-3m", "cell": {"a": 7.08, "c": 38.975}, "sites": [["Nb", "18h", 0.1357, 0.8643, 0.4159], ["Br", "6c", 0, 0, 0.2152], ["Br", "6c", 0, 0, 0.3648], ["Br", "18h", 0.163, 0.837, 0.9545], ["Br", "18h", 0.1663, 0.8337, 0.5398]]}}, "measured": ["Measured at an unlisted temperature: a = 7.080 Å and c = 38.975 Å (Journal of the Less-Common Metals 11, 31, 1966; COD 1539108). The relaxed volume is 7.2% larger. In the measured cell, the relaxed fractional coordinates put every atom within 0.04 Å of its measured place."], "notes_on_the_results": {"notes": ["Relaxed Nb₃Br₈: space group R-3m, 22 atoms in the primitive cell, 27.49 Å³ per atom, 5.04 g/cm³", "Neighbours: Nb has 6 Br at 2.60 to 2.90 Å and 2 Nb at 2.88 Å [NbBr₆ octahedron, uneven bonds, angles 79 to 112°]. Br1 has 3 Nb at 2.90 Å. Br2 has 3 Nb at 2.61 Å. Br3 has 2 Nb at 2.75 Å (104° apart). Br4 has 2 Nb at 2.60 Å (67° apart).", "The strongest bonds, judged by their lengths, form layers, and the shortest contact between those is Br–Br at 3.78 Å.", "Formation energy: −1.125 eV per atom, from bcc Nb (space group Im-3m) and solid Br₂ (space group Cmce).", "Magnetism: antiferromagnetic, with no net moment. Spins are parallel out to 6.30 Å, and opposed in all of the Nb–Nb pairs at 6.64 Å and in all at 6.99 Å. The spins form alternating (001) layers, 6.6 to 6.8 Å apart. The moments within atomic spheres, whose radii are about 0.4 of each atom's shortest bond and so grow with it, are Nb ±0.19 μB.", "This is the lowest state found from ten collinear starts. On the structure relaxed from parallel spins, rougher runs with fewer k-points give the states these energies in meV per Nb, by the share of Nb–Nb pairs that are opposed: this order (none at 4.34 Å, all at 6.63 Å and all at 7.04 Å), −6.6; 2/3 at 4.34 Å, 1/3 at 6.63 Å and all at 7.04 Å, −5.6; parallel, 0; none at 4.34 Å, all at 6.63 Å and none at 7.04 Å, 0.0. With each relaxed and with the full k-points, this state lies 6.7 meV per Nb below parallel spins. In the rougher runs, another order has nearly this one's energy, and a gap in LAK that is about 0.3 eV narrower. The list leaves out further states, from +0.8 up.", "Band gap (LAK): 0.80 eV, indirect, from the zone-boundary point k = (0, 0, 1.5) to the zone-boundary point k = (0.5, 0, 0.5). The least direct gap is 0.84 eV, at a point near k = (0.15, 0.06, 1.5). Here k is in the reciprocal axes of the conventional cell."]}, "run_times": {"this_calculation": ["VASP, LAK single point, 6 runs (22 atoms, light settings): from 4.4 min (25 k-points) to 13 min (32 k-points, spin-polarised) on 4 vCPUs (AMD EPYC), summing to 55 min.", "VASP, LAK single point, 8 runs (spin-polarised): from 5.3 min (22 atoms, 32 k-points) to 42 min (44 atoms, 18 k-points, light settings) on 16 vCPUs, summing to 2.5 h.", "The learned potential PET-OMat, finite-difference Hessian to precondition DFT's relaxation, 3 runs (22 atoms): 7 to 14 s each on 4 vCPUs (AMD EPYC), summing to 33 s.", "VASP, LAK relaxation, 3 runs (22 atoms, spin-polarised): from 16 min (25 k-points, 6 steps) to 21 min (32 k-points, 3 steps) on 16 vCPUs, summing to 54 min.", "VASP, LAK single point with band energies (22 atoms, 32 k-points, bands at 94 k-points, spin-polarised): 48 min on 16 vCPUs (AMD EPYC).", "Together these used 70 vCPU-hours."]}}